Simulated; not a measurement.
{"formula": "MnSc2TiO6", "space_group": "R3", "property": "effective masses", "method": {"name": "r²SCAN+U without spin–orbit coupling or phonons, as the bare bands' conductivity masses, averaged over each edge's carriers at 300 K", "program": "The DFT code and BoltzTraP2 26.3.1"}, "notes": ["A carrier's mass is the harmonic mean over directions.", "The distance to the next band is the least at one k-point, among the states within 0.1 eV of the edge.", "The moments are held in their order, which a real crystal may have lost at 300 K. Another order, even of nearly the same energy, can halve or double a heavy mass.", "Values are capped at 50 mₑ. A heavier mass is only rough, and the interpolation's noise can make it far too light.", "These masses can depend strongly on the U, and with the same U two codes differed by a quarter in one of our tests. Real carriers in such a crystal may hop as small polarons, which are left out.", "The remaining notes are on the crystal's structure and ground state.", "In our tests on oxides of divalent Mn or Ni, the gap in r²SCAN with a U was mostly too narrow, by up to 1.8 eV.", "r²SCAN+U can choose the wrong magnetic order, or give one to a crystal that really has none."], "caution": "Some of these results are doubtful; see the notes after them.", "values": {"electron_mass_mₑ": 6.9, "electron_masses_by_direction_mₑ": {"in the ab plane": 6.3, "along c": 8.4}, "electron_density_of_states_mass_mₑ": 13, "effective_density_of_conduction_states_at_300_K_per_cm3": 1.2e+21, "distance_to_the_next_conduction_band_of_its_spin_eV": 0.01, "hole_mass_mₑ": 24, "hole_masses_by_direction_mₑ": {"in the ab plane": 18, "along c": "over 50"}, "hole_density_of_states_mass_mₑ": 24, "effective_density_of_valence_states_at_300_K_per_cm3": 3e+21, "distance_to_the_next_valence_band_of_its_spin_eV": 0.0}, "structure": {"cell": {"a": 5.263, "c": 14.14}, "sites": [["Mn", "3a", 0, 0, 0], ["Sc", "3a", 0, 0, 0.2172], ["Sc", "3a", 0, 0, 0.7179], ["Ti", "3a", 0, 0, 0.5105], ["O", "9b", 0.0039, 0.3607, 0.7838], ["O", "9b", 0.0504, 0.6758, 0.2773]], "relaxed_in": "r²SCAN+U (U = 1.7 eV on Mn and 1.4 eV on Ti)", "starting_structure": "a calculated one from the Alexandria database"}, "ground_state": {"method": "r²SCAN+U", "program": "dft", "energy_above_hull_meV_per_atom": 30, "magnetic_order": "antiferromagnetic"}, "notes_on_the_results": {"notes": ["Holes: 17.8 mₑ in the ab plane and 99 along c, with a harmonic mean of 24.5. Their density-of-states mass, with all bands and valleys, is 24.4 mₑ. At the edge's own wavevector, the next band of its spin lies 0.14 eV lower. Among the states within 0.1 eV of the edge, that vertical distance falls to zero.", "The magnetic cell is twice as large as the crystal's primitive cell. That folds the bands, so the next band can be the same one, brought from another wavevector."], "on_the_method": {"known_error": "We have no test on magnets or on bands as narrow as its electrons' and holes', whose masses depend strongly on the functional and the U, and whose real carriers often hop as small polarons."}}, "run_times": {"this_property": ["r²SCAN+U single point with band energies, 6 runs (20 atoms, 196 k-points, spin-polarised): from 19 s (bands at 2 k-points) to 79 s (bands at 320 k-points) on 16 vCPUs (AMD EPYC), summing to 5.0 min.", "BoltzTraP2, band interpolation and Boltzmann transport (20 atoms, 16 bands, 290 irreducible k-points): 11 s on 4 vCPUs (AMD EPYC).", "Together these used 81 vCPU-minutes."]}}